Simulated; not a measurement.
{"formula": "Pb2Bi2NiTi3O12", "space_group": "P1", "property": "magnetic ground state among collinear orders", "method": {"name": "r²SCAN+U (U = 2.4 eV on Ni and 1.4 eV on Ti)", "program": "dft", "known_error": "On oxides and halides with a U in our tests, it told rightly whether a magnet has a net moment or is an antiferromagnet in 158 of 184, missed measured ordered moments by 0.3 μB on average, and gave an order to 10 of 11 that really have none. Its competing phases and elements may have used any of our builds. Put on one zero, their energies agreed within 0.13 meV per atom in nine of ten, but about one magnetic run in fifty ended in another state."}, "notes": ["The moments are spins alone, and a site's is that within a sphere whose radius is about 0.4 of its atom's shortest bond.", "A label such as O11 counts that element's sites, in the structure's order.", "The values with spin–orbit coupling rest on a further run, with no atom moved and the spins started along c. All the others leave it out.", "In our tests on oxides of divalent Mn or Ni, the gap in r²SCAN with a U was mostly too narrow, by up to 1.8 eV.", "With spin–orbit coupling a gap in r²SCAN+U is usually too narrow, so it needn't be nearer the real one than the gap without."], "caution": "Some of these results are doubtful; see the notes after them.", "structure": {"cell": {"a": 5.495, "b": 5.86, "c": 9.649, "alpha": 85.16, "beta": 73.58, "gamma": 62.65}, "sites": [["Pb", "1a", 0, 0, 0], ["Pb", "1a", 0.4993, 0.2505, 0.7312], ["Bi", "1a", 0.4784, 0.7941, 0.2597], ["Bi", "1a", 0.9399, 0.5126, 0.4918], ["Ni", "1a", 0.7929, 0.0876, 0.3538], ["Ti", "1a", 0.2701, 0.8394, 0.6108], ["Ti", "1a", 0.2831, 0.3404, 0.1044], ["Ti", "1a", 0.783, 0.5867, 0.8628], ["O", "1a", 0.0838, 0.1488, 0.6997], ["O", "1a", 0.0879, 0.6452, 0.7153], ["O", "1a", 0.0802, 0.3862, 0.9589], ["O", "1a", 0.1081, 0.8922, 0.4543], ["O", "1a", 0.0782, 0.6256, 0.2162], ["O", "1a", 0.1088, 0.1224, 0.2007], ["O", "1a", 0.5788, 0.3928, 0.9573], ["O", "1a", 0.5874, 0.8796, 0.9621], ["O", "1a", 0.5921, 0.8817, 0.4579], ["O", "1a", 0.6007, 0.6493, 0.7032], ["O", "1a", 0.6195, 0.4167, 0.4683], ["O", "1a", 0.5751, 0.1296, 0.2058]], "relaxed_in": "r²SCAN+U (U = 2.4 eV on Ni and 1.4 eV on Ti)", "starting_structure": "a calculated one from the Materials Project"}, "values": {"magnetic_order": "antiferromagnetic", "kind_of_order_is_decided_in_this_method": true, "net_moment_μB_per_formula_unit": 0.0, "site_moments_μB": {"Ni": [1.67, -1.67], "O11": [0.05, -0.05], "O12": [0.03, -0.03]}, "with_spin_orbit": {"sizes_of_spin_moments_μB": {"Ni": 1.67}}, "without_it_on_the_same_k_points": {"sizes_of_spin_moments_μB": {"Ni": 1.67}}, "list_of_orders": [{"order": "the ground state's order (spins opposed in all of the Ni–Ni pairs at 5.49 Å, all at 5.86 Å and all at 9.65 Å)", "energy_meV_per_magnetic_atom": -1.6}, {"order": "spins opposed in all of the Ni–Ni pairs at 5.49 Å, all at 5.86 Å and none at 9.65 Å", "energy_meV_per_magnetic_atom": -1.6}, {"order": "spins opposed in none of the Ni–Ni pairs at 5.49 Å, all at 5.86 Å and all at 9.65 Å", "energy_meV_per_magnetic_atom": -1.6}, {"order": "spins opposed in none of the Ni–Ni pairs at 5.49 Å, all at 5.86 Å and none at 9.65 Å", "energy_meV_per_magnetic_atom": -1.6}, {"order": "parallel spins", "energy_meV_per_magnetic_atom": 0}]}, "ground_state": {"method": "r²SCAN+U", "program": "dft", "energy_above_hull_meV_per_atom": 22}, "notes_on_the_results": {"notes": ["By their coarse meshes of k-points, the list's energies can be several meV off.", "The crystal's relaxation moved far from the starting structure.", "Spins are opposed in all of the Ni–Ni pairs at 5.49 Å and in all at 5.86 Å. The spins form alternating (111) layers, 4.6 Å apart.", "This is the lowest state found from 13 collinear starts. The list's distances and energies, per Ni, are from rougher runs with fewer k-points, on the structure relaxed from parallel spins. With the full k-points, and relaxed only where that promised a gain, this state lies 1.6 meV per Ni below parallel spins. Relaxing this order promised next to no gain, so its structure is the one to which the parallel start relaxed. The list leaves out further states, from 0.0 up.", "The ground state's band edges weren't searched for again with spin–orbit coupling, so its gap with that may be too wide."]}}